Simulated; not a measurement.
{"formula": "NaTlIn2I8", "space_group": "I-4m2", "property": "Bader charges", "method": {"name": "r²SCAN+rVV10, with Bader's analysis of the density", "program": "our DFT code", "known_error": "In our tests on over 100 crystals, our DFT code's and VASP's mean charges of an element differed by 0.01 e in the median, and by about 0.3 e at most, in perchlorates, where our DFT code's match a calculation with all the electrons."}, "notes": ["A Bader charge is not an oxidation state: in a salt it's usually smaller, and in an alloy it also counts how the atoms share the space.", "Our own script averages the atoms' charges, and gives any maximum of the density on a bond between two like atoms of a non-metal or metalloid to those atoms.", "The values leave out spin–orbit coupling.", "The remaining notes are on the crystal's structure and ground state.", "Without spin–orbit coupling, the gap in r²SCAN+rVV10 of a halide of Tl or Pb is typically about 10% too narrow.", "With spin–orbit coupling a gap in r²SCAN+rVV10 is usually too narrow, so it needn't be nearer the real one than the gap without."], "structure": {"cell": {"a": 10.947, "c": 9.338}, "sites": [["Na", "2a", 0, 0, 0], ["Tl", "2c", 0, 0.5, 0.25], ["In", "2b", 0, 0, 0.5], ["In", "2d", 0, 0.5, 0.75], ["I", "8i", 0.1903, 0, 0.6881], ["I", "8i", 0.3045, 0, 0.0685]], "relaxed_in": "r²SCAN+rVV10", "starting_structure": "a calculated one from the Alexandria database"}, "values": {"mean_charges_e": {"Na": 0.9, "Tl": 0.64, "In": 1.16, "I": -0.48}, "mean_basin_volumes_Å3": {"Na": 11.7, "Tl": 31.3, "In": 21.8, "I": 54.4}}, "ground_state": {"method": "r²SCAN+rVV10", "program": "our DFT code", "energy_above_hull_meV_per_atom": 68, "magnetic_order": "none"}, "notes_on_the_results": {"notes": ["The basins leave out 7% of the cell, where the density is under 0.001 electrons per bohr³."]}, "run_times": {"this_property": ["Our DFT code, r²SCAN+rVV10 single point with Bader charges (12 atoms, 4×4×4 k-mesh): 57 s on 4 vCPUs (Intel Xeon)."]}}